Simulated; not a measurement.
{"formula": "NaAg2IrCl6", "space_group": "R-3", "property": "effective masses", "method": {"name": "r²SCAN without spin–orbit coupling or phonons, as the bare bands' conductivity masses, averaged over each edge's carriers at 300 K", "program": "The DFT code and BoltzTraP2 26.3.1", "known_error": "We have no test on the edges of a gap that may lie between d levels, whose masses depend strongly on the functional."}, "notes": ["A carrier's mass is the harmonic mean over directions.", "The distance to the next band is the least at one k-point, among the states within 0.1 eV of the edge.", "Spin–orbit coupling on its heavy atoms can change the masses markedly.", "Coordinates of k are in the reciprocal axes of the conventional cell.", "The remaining notes are on the crystal's structure and ground state.", "r²SCAN puts Cu's and Ag's filled d levels too high, so such a compound's gap is typically 1 to 2 eV too narrow, and can close."], "structure": {"cell": {"a": 6.692, "c": 17.795}, "sites": [["Na", "3a", 0, 0, 0], ["Ag", "6c", 0, 0, 0.2013], ["Ir", "3b", 0, 0, 0.5], ["Cl", "18f", 0.0239, 0.3001, 0.5756]], "relaxed_in": "r²SCAN", "starting_structure": "a calculated one from the Alexandria database"}, "values": {"electron_mass_mₑ": 2.8, "electron_masses_by_direction_mₑ": {"in the ab plane": 3.3, "along c": 2.2}, "electron_density_of_states_mass_mₑ": 7.7, "effective_density_of_conduction_states_at_300_K_per_cm3": 5.3e+20, "conduction_bottom_at": "near k = (0.45, −0.35, 0.99)", "distance_to_the_next_conduction_band_eV": 0.1, "hole_mass_mₑ": 2.9, "hole_masses_by_direction_mₑ": {"in the ab plane": 2.6, "along c": 3.9}, "hole_density_of_states_mass_mₑ": 6.4, "effective_density_of_valence_states_at_300_K_per_cm3": 4.1e+20, "valence_top_at": "zone-boundary point k = (0, 0.5, 1)", "distance_to_the_next_valence_band_eV": 0.03}, "ground_state": {"method": "r²SCAN", "program": "dft", "energy_above_hull_meV_per_atom": 22, "magnetic_order": "none"}, "notes_on_the_results": {"notes": ["The conduction band comes within 0.02 eV of its bottom at the zone-boundary point k = (0, 0.5, 1) too."]}, "run_times": {"this_property": ["r²SCAN single point with band energies, 2 runs (10 atoms, 50 k-points): 8 s (bands at 1 k-point) and 17 s (bands at 40 k-points) on 4 vCPUs (Intel Xeon).", "r²SCAN single point with band energies, 4 runs (10 atoms, 50 k-points): from 12 s (bands at 273 k-points) to 29 s (bands at 320 k-points) on 16 vCPUs (Intel Xeon), summing to 78 s.", "BoltzTraP2, band interpolation and Boltzmann transport (10 atoms, 5 bands, 565 irreducible k-points): 8 s on 4 vCPUs (AMD EPYC).", "Together these used 23 vCPU-minutes."]}}